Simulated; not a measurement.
{"what": "The least recoil energy that knocks HfCl off a surface, as in sputtering and in the ion step of plasma atomic layer etching", "surface": "amorphous HfO₂ with 6.7 OH per nm², then modified (OH replaced by Cl: 6 in the cell, or 5.0 per nm²)", "kick": "It's given to the group HfCl, led by its Hf, along the outward normal. All its atoms get the same velocity, whereas a real collision usually hits one. Of a recoil of the Hf alone, only 83% would be the motion of the group as a whole, so its threshold could be quite different.", "series": "Other records change the material, its ending, the modifier, its coverage, the kicked atoms or the angle.", "method": "Born–Oppenheimer molecular dynamics in plane-wave PAW DFT, with r²SCAN in VASP, a cutoff of 400 eV and no dipole correction. It has Γ alone, Gaussian smearing of 0.08 eV, whose free energy it follows, and the PAW files Cl, H, Hf_pv and O.", "search": "The kicked atoms are given one common velocity, and the rest start still, at 0 K. Velocity Verlet moves them on VASP's forces, with no thermostat and a time step that keeps each move under about 0.1 Å. As bonds stretch, the electrons are solved again from spin-polarised starts, and a lower state is taken. A trial near the threshold then goes back to about where that state became the lower. The energy that it still gains is added to the outward motion of the kicked atoms and their ligands. A trial ends once the leading atom has turned back, or has come clear, with whatever it carries, by 2.5 Å more than the covalent radii's sum and at least 4 Å, or by 0.8 Å less once it's over the whole slab and pulled by under 0.2 eV/Å. One that does neither in 1.6 ps or 700 steps, or that nears the slab's next image, counts as not leaving. One that is clear counts as leaving if it has energy to spare. That is its kinetic energy along the normal, less the binding that remains and the numerical drift of the total energy, of which a hot molecule, or one with atoms that weren't kicked, is charged only its rise's share. The binding comes from the slab and the fragment calculated apart, each neutral and as it stands. Kicks are tried until one that takes it off and one that doesn't lie within 6%. That assumes that a stronger kick never does less, which can fail where the atom runs into others or can take them with it. Where that seemed likely, a weaker kick was tried too.", "limits": "This is one site and one direction, and counts only the first flight. What leaves is taken to be neutral, and the electrons stay in their lowest state that was found. Their total spin is free to change, which a real flight may be too quick for, and would then cost more. There are no vibrations, which would spread the threshold, and no spin–orbit coupling, which would lower it for a heavy open-shell atom. It isn't the ion energy at which sputtering begins, since an ion passes on only part of its energy, and that has to be turned outwards.", "check_against_measurements": "Three thresholds in r²SCAN were checked against electron-beam damage. A threshold's largest part is the energy to free an atom, which was checked by 24 elements' cohesive energies, without zero-point or spin–orbit terms. In r²SCAN those are a mean of 0.36 eV (6%) off, and the differences between elements 0.51 eV (25%), of which 94% have the right sign. The three thresholds meet the marks that were set beforehand, and those differences miss theirs, of 20%. Neither check has a surface of this sort, so it's unchecked.", "slab": "Hf₂₈Cl₆H₈O₅₇, over 119 Å². The slab was cut from a glass that the learned potential PET-MAD-S 1.6 quenched from the melt, and that r²SCAN+rVV10 relaxed to zero stress. Its lower part is held, and carries three split water molecules. That potential placed the water, and annealed the slab, and r²SCAN+rVV10 then chose among several forms. Of the surface before its modification: This is one patch of 1.2 nm² of one glass, whose sites differ from each other and from other patches'. The modified layer is the lowest, in r²SCAN+rVV10 in our DFT code, of those that learned potentials proposed after 7,172 trial structures. A plasma leaves a layer that is less ordered, and often thicker. Its lattice is r²SCAN+rVV10's, from our DFT code. Its free atoms were relaxed in r²SCAN in VASP, to a largest force of 0.04 eV/Å.", "threshold_in_r²SCAN": {"eV": 12.6, "between_eV": [12.56, 13.25], "found": "where the spare energy vanishes, by interpolation", "the_Hf_leaves_just_above_it_as": "HfClO(OH)"}, "the_kicked_atoms": {"about": "In r²SCAN, before the kick. Bonds are judged by distance, up to 1.25 times the covalent radii's sum, but none is counted between a compound's cations, and only one for an H on a non-metal. Bader's charges scatter by about 0.1 e between like atoms.", "kicked_mass_Da": 213.9, "depth_of_the_Hf_under_the_highest_atom_Å": 2.36, "bonds_to_the_rest_Å": {"Hf–O": [1.92, 2.04, 2.07], "Hf–Cl": [2.69, 2.82]}, "bonds_within_the_group_Å": {"Hf–Cl": [2.37]}, "Bader_charges_e": {"the_kicked_Hf": 2.53, "the_whole_group": 1.88, "mean_of_the_atoms_that_hold_it": {"Cl": -0.67, "O": -1.28}}, "the_slab's_gap_on_these_k_points_eV": 4.4}, "frozen_removal_energy": {"about": "The energy to take the kicked atoms far away with every atom frozen, theirs and the slab's, as single points on the r²SCAN structure. The slab and the free atoms are each neutral, and each the lowest that a few starting spins led to. The other methods start from r²SCAN's electronic states, and only rVV10 has long-range dispersion. Nothing relaxes, so it's more than a desorption energy.", "eV": {"r²SCAN": 18.92, "r²SCAN+rVV10": 19.23, "PBEsol": 18.92, "RPBE": 16.99, "HSE06": 18.75}, "the_methods": "agree that it costs energy", "spread_eV": 2.25, "spread_%_of_r²SCAN's": 11.9, "moments_in_r²SCAN_μB": {"free HfCl": 1, "the slab that is left": 3.0}}, "trials_in_r²SCAN": [{"kick_eV": 12.56, "outcome": "HfClO(OH) comes clear, but would fall back", "after_fs": 309, "steps_calculated": 206, "highest_rise_of_the_group's_centre_Å": 3.9, "binding_that_remains_eV": 0.29, "spare_eV": -0.03, "drift_of_the_total_energy_%_of_the_kick": 3.5}, {"kick_eV": 13.25, "outcome": "HfClO(OH) leaves", "after_fs": 273, "steps_calculated": 182, "highest_rise_of_the_group's_centre_Å": 4.06, "binding_that_remains_eV": 0.24, "spare_eV": 0.42, "drift_of_the_total_energy_%_of_the_kick": 3.0}, {"kick_eV": 14.41, "outcome": "HfClO(OH) leaves", "after_fs": 248, "steps_calculated": 166, "highest_rise_of_the_group's_centre_Å": 4.35, "kinetic_energy_along_the_normal_eV": 1.46, "binding_that_remains_eV": 0.24, "spare_eV": 1.1, "drift_of_the_total_energy_%_of_the_kick": 2.9}, {"kick_eV": 18.75, "outcome": "HfClO(OH) leaves", "after_fs": 240, "steps_calculated": 164, "highest_rise_of_the_group's_centre_Å": 5.56, "kinetic_energy_along_the_normal_eV": 3.84, "binding_that_remains_eV": 0.26, "spare_eV": 3.41, "drift_of_the_total_energy_%_of_the_kick": 2.4}, {"kick_eV": 26.79, "outcome": "HfClO(OH) leaves", "after_fs": 207, "steps_calculated": 155, "highest_rise_of_the_group's_centre_Å": 6.57, "kinetic_energy_along_the_normal_eV": 9.19, "binding_that_remains_eV": 0.3, "spare_eV": 8.71, "gained_by_changes_of_spin_state_eV": 0.01, "drift_of_the_total_energy_%_of_the_kick": 1.5}], "the_slowest_flight_that_left": {"about": "In r²SCAN, after the kick of 13.25 eV. The rise, the kinetic energy and the pull are along the normal, for the centre of mass of the kicked atoms with any ligands that hung on them, less any that have broken away. Their moment is that within the PAW spheres, which hold only part of it.", "columns": ["fs", "rise_Å", "kinetic_energy_eV", "the_cell's_potential_energy_eV", "pull_back_eV_per_Å", "moment_μB"], "rows": [[14.8, 0.5, 11.68, 1.37, 5.36, 0.0], [32.8, 1.04, 8.15, 3.95, 7.22, 0.0], [52.3, 1.51, 5.04, 6.02, 5.33, 0.0], [79.23, 2.01, 2.87, 7.28, 4.44, 0.0], [115.23, 2.51, 1.87, 9.34, 0.1, 0.0], [154.23, 3.01, 1.73, 9.77, 1.67, 0.0], [200.73, 3.51, 0.88, 10.5, 2.6, 0.0], [265.23, 4.01, 0.55, 9.86, 0.18, 0.0]], "hardest_pull_eV_per_Å": 7.22, "at_a_rise_of_Å": 1.04, "as_HfClO(OH)_comes_clear": {"angle_from_the_normal_deg": 14, "kinetic_energy_of_its_sideways_motion_eV": 0.05, "kinetic_energy_of_its_rotation_and_vibration_eV": 0.13, "kinetic_energy_of_the_slab_eV": 2.81, "largest_move_of_an_atom_of_the_slab_Å": 1.07}}, "tests_of_the_method": {"The frozen removal energy in r²SCAN on a shifted 2×2 mesh": {"eV": 18.91, "difference_eV": -0.01, "difference_%": 0.0}}, "structure": {"about": "In Å, with atoms counted from 0.", "cell": [[11.045, 0.0, 0.0], [-0.301, 10.819, 0.0], [0.0, 0.0, 27.5]], "symbols": ["O", "O", "O", "Hf", "Hf", "O", "O", "O", "Hf", "O", "Hf", "Hf", "O", "O", "O", "O", "O", "Hf", "O", "Hf", "Hf", "O", "O", "O", "O", "O", "O", "Hf", "O", "O", "Hf", "O", "Hf", "Hf", "O", "Hf", "O", "O", "O", "Hf", "O", "H", "H", "O", "H", "H", "O", "H", "H", "O", "Hf", "O", "O", "O", "O", "O", "Hf", "Hf", "O", "O", "Hf", "O", "O", "Hf", "O", "O", "O", "O", "Hf", "O", "Hf", "O", "Hf", "O", "O", "O", "O", "Hf", "Hf", "Hf", "Hf", "O", "O", "O", "Hf", "O", "O", "Hf", "O", "Cl", "Cl", "O", "Cl", "Cl", "Cl", "O", "H", "Cl", "H"], "positions": [[4.261, 1.958, 4.916], [9.528, 8.735, 4.066], [10.165, 4.413, 4.75], [1.026, 4.792, 4.981], [-0.088, 9.996, 4.558], [4.146, 7.474, 2.655], [6.901, 8.256, 4.61], [1.971, 3.436, 3.627], [3.057, 7.979, 4.209], [5.046, 4.194, 6.951], [2.333, 1.742, 4.914], [5.618, 2.347, 6.356], [9.872, 0.572, 5.287], [7.57, 2.533, 5.751], [1.544, 9.102, 3.87], [0.983, 5.385, 6.872], [2.018, 6.307, 4.3], [8.725, 8.243, 5.782], [9.403, 6.454, 6.39], [8.717, 4.309, 6.109], [5.617, 9.168, 6.042], [10.53, 9.066, 6.431], [4.279, 2.08, 8.061], [5.564, 0.263, 6.567], [1.72, 0.124, 5.932], [3.958, 7.954, 6.117], [6.887, 7.56, 6.973], [8.797, 1.012, 6.78], [7.66, 9.826, 6.836], [9.74, 2.813, 7.216], [-0.152, 6.857, 7.828], [7.726, 4.499, 7.956], [0.732, 10.249, 7.7], [0.517, 3.438, 7.92], [1.548, 3.061, 6.13], [6.206, 5.764, 7.69], [1.466, 8.172, 7.661], [6.846, 1.814, 8.203], [5.192, 9.052, 8.168], [3.387, 7.977, 8.179], [6.962, 5.309, 5.578], [6.879, 6.044, 4.958], [6.892, 8.544, 3.691], [1.034, 0.885, 3.479], [0.503, 1.544, 3.021], [2.618, 3.776, 3.006], [4.565, 9.685, 4.312], [4.377, 10.627, 4.22], [3.936, 6.808, 2.0], [4.161, 6.147, 8.35], [4.05, 3.949, 8.801], [9.374, 8.085, 8.776], [10.029, 0.167, 8.195], [10.317, 5.06, 8.63], [5.787, 4.366, 9.59], [2.788, 10.185, 8.566], [5.259, 0.34, 8.672], [7.332, 8.717, 8.775], [1.01, 1.507, 8.349], [3.809, 2.838, 10.679], [7.42, 3.191, 9.57], [-0.046, 3.134, 10.197], [0.401, 6.887, 9.972], [4.607, 5.173, 13.119], [6.73, 6.868, 9.405], [0.434, 9.86, 9.725], [4.387, 0.231, 10.538], [6.708, 10.445, 9.621], [10.752, 1.051, 9.944], [8.305, 4.705, 10.757], [10.298, 5.124, 10.61], [8.834, 1.76, 10.079], [2.273, 10.136, 10.624], [2.069, 4.092, 9.201], [6.437, 1.893, 10.933], [7.912, 8.572, 10.876], [2.927, 8.131, 10.264], [10.028, 8.546, 10.689], [7.48, 6.549, 11.215], [7.943, 0.398, 11.288], [4.757, 1.657, 11.946], [1.552, 1.21, 11.011], [9.549, 10.482, 11.243], [0.883, 4.987, 11.776], [1.87, 3.255, 11.083], [9.493, 6.773, 11.628], [3.439, 5.378, 11.466], [2.0, 6.728, 11.406], [6.12, 6.208, 12.55], [8.719, 2.029, 13.079], [3.171, -0.208, 13.094], [5.596, 3.363, 12.958], [2.787, 3.044, 13.475], [4.834, 5.226, 15.482], [2.81, 7.084, 13.714], [11.89, 8.591, 11.948], [11.905, 8.873, 12.875], [6.326, -0.254, 13.065], [6.568, 3.294, 13.05]], "held_atoms": [0, 1, 2, 3, 4, 5, 6, 7, 8, 9, 10, 11, 12, 13, 14, 15, 16, 17, 18, 19, 20, 21, 22, 23, 24, 25, 26, 27, 28, 29, 30, 31, 32, 33, 34, 35, 36, 37, 38, 39, 40, 41, 42, 43, 44, 45, 46, 47, 48], "kicked_atoms": [63, 93], "direction_of_the_kick": [0, 0, 1], "moves_of_over_0.2_Å_by_the_end_of_the_trial_at_13.25_eV": {"Hf 57": [0.08, 0.2, -0.06], "Hf 63": [0.77, 0.04, 4.06], "O 64": [0.2, 0.01, -0.07], "O 71": [0.01, 0.13, 0.16], "O 73": [0.01, -0.54, -0.1], "O 74": [0.01, 0.16, 0.21], "Hf 79": [0.01, 0.2, 0.2], "Hf 80": [-0.11, -0.18, -0.14], "O 86": [-0.44, -0.15, -0.93], "O 88": [0.77, -0.07, 4.28], "Cl 89": [0.48, -0.43, 0.31], "Cl 90": [0.15, -0.66, -0.09], "O 91": [-0.16, 0.03, 3.86], "Cl 92": [0.4, -0.38, 0.04], "Cl 93": [0.16, 0.24, 4.04], "Cl 94": [0.74, -0.64, -0.43], "Cl 97": [-0.09, 0.25, 0.21], "H 98": [-0.8, -0.8, 3.84]}}, "run_times": ["r²SCAN relaxation in VASP (99 atoms): 636 s on 16 vCPUs (Intel Xeon).", "single point in VASP (r²SCAN), 9 runs (94 to 99 atoms): 111 to 3,682 s each on 16 vCPUs (AMD EPYC, Intel Xeon).", "single points of a free atom or molecule in VASP, in several spin states (r²SCAN), 6 runs (2 to 5 atoms): 120 to 255 s each on 16 vCPUs (AMD EPYC, Intel Xeon).", "a leg of a r²SCAN trajectory in VASP, 21 runs (99 atoms): 375 to 5,853 s each on 16 vCPUs (AMD EPYC, Intel Xeon).", "single points in VASP (r²SCAN, r²SCAN+rVV10, PBEsol, RPBE), 2 runs (97 to 99 atoms): 405 to 2,381 s each on 16 vCPUs (AMD EPYC).", "single points of a free atom or molecule in VASP, in several spin states (r²SCAN, r²SCAN+rVV10, PBEsol, RPBE) (2 atoms): 237 s on 16 vCPUs (Intel Xeon).", "r²SCAN single point in VASP, with Bader's charges by critic2 (99 atoms): 228 s on 16 vCPUs (AMD EPYC).", "single points in VASP (r²SCAN, HSE06), 2 runs (97 to 99 atoms): 731 to 4,249 s each on 16 vCPUs (AMD EPYC, Intel Xeon).", "single points of a free atom or molecule in VASP, in several spin states (r²SCAN, HSE06) (2 atoms): 246 s on 16 vCPUs (AMD EPYC)."]}